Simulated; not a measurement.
{"formula": "NaSr3Gd(PO4)3F", "space_group": "P-3", "property": "lattice thermal conductivity", "of": {"temperature_K": 300}, "method": {"name": "the phonons' Boltzmann equation with three-phonon, four-phonon and isotope scattering but none by spins, and wave-like tunnelling between branches, on forces from r²SCAN", "program": "The DFT code, phono3py 4.13 and FourPhonon 1.3, with our own scripts for the force constants", "known_error": "In our test of r²SCAN near 300 K on 44 crystals that are bonded in three dimensions, it lay typically 13% above single crystals' measured values and 50% above polycrystals', and one in ten was off by a factor of 2. None of those was a metal or a magnet, or held hydrogen."}, "notes": ["The crystal is taken as perfectly ordered, and any mixing of its elements on one kind of site, as in a solid solution, would usually lower the conductivity, and greatly if their masses differ widely.", "The conductivity is a mean over directions, for the perfect lattice as it is at 0 K, whether or not that survives to this temperature.", "The force constants were fitted to the forces in 48 randomly displaced supercells, with Born charges found by perturbation theory with PBEsol, on the crystal as relaxed in that.", "The forces are those of the ferromagnetic state that was calculated, at 0 K. Heat that the spins carry is left out, and so is their scattering of phonons. That scattering would lower the lattice's part, above all where the spins are disordered. In our test at 300 K, MnF₂, MnO and MnTe, and NiO and Fe₂O₃ with a U, came out at 0.7 to 1.4 times their measured conductivities, but Cr₂O₃ at 3.4 times.", "The strongest bonds set the cubic forces' share, which says little of a loosely held atom.", "The carriers' medians are weighted by the heat that each mode carries, and that of the free path needn't be the product of the other two. These medians follow whichever modes still carry the heat, so more scattering can raise them.", "Branches are counted from the lowest at each wavevector.", "The phonons' mesh has 125 wavevectors, and a listed mode's share of the heat is that of all its equivalent wavevectors together. The modes nearest Γ also stand for the longer waves that the mesh misses, so their shares, and those of the lowest frequencies, depend on the mesh.", "Tunnelling between branches is in the conductivity, and is left out of the shares of the heat and of the medians.", "An element's sites are numbered in the order in which the structure lists them.", "The heat capacity and the diffusivity too are the vibrations' alone.", "Wavevectors q are in the reciprocal axes of the conventional cell.", "The remaining notes are on the crystal's structure and ground state.", "The gap in r²SCAN is typically 20 to 30% too narrow, by our tests.", "r²SCAN can choose the wrong magnetic order, or give one to a crystal that really has none."], "caution": "The crystal's structure or ground state is in some doubt; see the notes after the results.", "structure": {"cell": {"a": 9.553, "c": 7.138}, "sites": [["Na", "2d", "1/3", "2/3", 0.0237], ["Sr", "6g", 0.022, 0.2593, 0.2397], ["Gd", "2d", "1/3", "2/3", 0.5239], ["P", "6g", 0.0308, 0.4058, 0.7413], ["O", "6g", 0.0463, 0.3032, 0.8962], ["O", "6g", 0.1058, 0.3799, 0.5608], ["O", "6g", 0.1309, 0.5889, 0.7797], ["O", "6g", 0.1494, 0.6481, 0.2828], ["F", "2c", 0, 0, 0.2893]], "relaxed_in": "r²SCAN", "starting_structure": "a calculated one from the Materials Project"}, "values": {"conductivity_W_per_m_K": 1.4, "conductivity_by_axis_W_per_m_K": {"a": 1.3, "b": 1.3, "c": 1.5}, "isotopically_pure_conductivity_W_per_m_K": 1.4, "conductivity_in_100_nm_grains_W_per_m_K": 1.2, "conductivity_by_axis_within_one_100_nm_grain_W_per_m_K": {"a": 1.2, "b": 1.2, "c": 1.3}, "frequency_below_which_heat_is_carried_in_100_nm_grains_cm-1": {"50%": 53, "90%": 162}, "percent_of_heat_by_the_lowest_three_branches_in_100_nm_grains": 69, "lattice_thermal_diffusivity_mm2_per_s": 0.62, "isochoric_heat_capacity_MJ_per_m3_K": 2.21, "heat_carriers": {"median_free_path_nm": 15, "median_speed_km_per_s": 2.6, "median_lifetime_ps": 4.6, "percent_of_heat_capacity_that_carries_half_the_heat": 0.48}, "frequency_below_which_heat_is_carried_cm-1": {"50%": 47, "90%": 146}, "percent_of_heat_by_frequency_cm-1": {"0 to 25": 8, "25 to 50": 44, "50 to 75": 25, "75 to 100": 8, "100 to 125": 3, "125 to 150": 3, "150 to 175": 2, "175 to 200": 2, "200 to 225": 1, "225 to 250": 1, "over 250": 4}, "percent_of_heat_by_branch": {"1": 26, "2": 29, "3": 19, "4": 2, "5": 3, "6": 1, "7 to 126": 21}, "modes_that_carry_the_most_heat": [{"branch": 3, "at": "q = (1/5, 0, 0)", "equivalent_wavevectors": 6, "frequency_cm-1": 44, "speed_km_per_s": 5.1, "lifetime_ps": 4.7, "percent_of_heat": 7.5}, {"branch": 1, "at": "q = (1/5, 0, 0)", "equivalent_wavevectors": 6, "frequency_cm-1": 21, "speed_km_per_s": 2.6, "lifetime_ps": 17, "percent_of_heat": 7.5}, {"branch": 2, "at": "q = (1/5, 0, 0)", "equivalent_wavevectors": 6, "frequency_cm-1": 26, "speed_km_per_s": 3.1, "lifetime_ps": 11, "percent_of_heat": 6.7}, {"branch": 3, "at": "q = (0, 0, 1/5)", "equivalent_wavevectors": 2, "frequency_cm-1": 55, "speed_km_per_s": 5.4, "lifetime_ps": 7.0, "percent_of_heat": 5.6}, {"branch": 2, "at": "q = (1/5, 0, 1/5)", "equivalent_wavevectors": 6, "frequency_cm-1": 42, "speed_km_per_s": 3.2, "lifetime_ps": 7.5, "percent_of_heat": 4.8}, {"branch": 2, "at": "q = (0, 1/5, 1/5)", "equivalent_wavevectors": 6, "frequency_cm-1": 41, "speed_km_per_s": 3.1, "lifetime_ps": 6.9, "percent_of_heat": 4.2}, {"branch": 1, "at": "q = (0, 1/5, 1/5)", "equivalent_wavevectors": 6, "frequency_cm-1": 36, "speed_km_per_s": 3.0, "lifetime_ps": 6.5, "percent_of_heat": 3.6}, {"branch": 3, "at": "q = (0, 1/5, 1/5)", "equivalent_wavevectors": 6, "frequency_cm-1": 64, "speed_km_per_s": 4.3, "lifetime_ps": 3.1, "percent_of_heat": 3.6}], "heat_capacity_weighted_anharmonic_linewidth_percent_of_frequency": 3.5, "cubic_forces_at_classical_thermal_displacements_percent_of_harmonic": 14, "four_phonon_percent_of_heat_carrying_phonons_scattering": 13, "tunnelling_percent_of_conductivity": 31}, "ground_state": {"method": "r²SCAN", "program": "dft", "energy_above_hull_meV_per_atom": 0, "magnetic_order": "ferromagnetic", "kind_of_order_is_decided_in_this_method": false}, "notes_on_the_results": {"notes": ["The conductivity would be 12% higher without four-phonon scattering, and unchanged in the relaxation-time approximation.", "Our own correction for the longest sound waves, which phono3py's mesh samples poorly, gives 15% of the conductivity.", "The grains' walls are taken to scatter every phonon. The conductivity in grains includes 0.42 W/(m K) of tunnelling, which was calculated again with the walls' scattering added to the modes' widths. The values by axis within one grain include tunnelling.", "Tunnelling isn't calculated again for the mean values without four-phonon scattering and with one isotope of each element, but is held at 0.42 W/(m K).", "By the fitted force constants, the lowest optical mode at Γ is 60 cm⁻¹, with 60% of its kinetic energy on Sr and 24% on O (14% on O1); and the lowest mode of the waves that double the cell, at M, is 48 cm⁻¹, moving the atoms mostly along c, with 35% of its kinetic energy on Sr, 27% on O, 22% on Gd and 12% on P. A mode can be low because its atoms are heavy, so these shares needn't show which atom is held most loosely.", "A separate calculation of its harmonic spectrum, by frozen waves, found no imaginary mode at its own wavevectors.", "The remaining notes are on the crystal's structure and ground state.", "The magnetic order is undecided, since the lowest states are too close to rank with confidence."]}, "run_times": {"this_property": ["Drawing of randomly displaced supercells: 4 s on 4 vCPUs (AMD EPYC).", "r²SCAN single point, 52 runs (spin-polarised): from 23 s (126 atoms, 2 k-points) to 75 s (210 atoms, 2 k-points) on 16 vCPUs (AMD EPYC), summing to 41 min.", "PBEsol single point, 2 runs (42 atoms, spin-polarised): 11 s (24 k-points) and 22 s (96 k-points) on 16 vCPUs (AMD EPYC).", "PBEsol relaxation (42 atoms, 24 k-points, spin-polarised, 5 steps): 18 s on 16 vCPUs (AMD EPYC).", "PBEsol single point with band energies, 3 runs (42 atoms, 96 k-points, spin-polarised): from 30 s (bands at 26 k-points) to 43 s (bands at 38 k-points) on 16 vCPUs (AMD EPYC), summing to 1.8 min.", "PBEsol DFPT permittivity and Born charges with their ground state (42 atoms, 24 k-points, further k-points of its own for the field's response, spin-polarised): 97 s on 16 vCPUs (AMD EPYC).", "phono3py and FourPhonon, phonon Boltzmann transport with three-phonon scattering and randomly sampled four-phonon processes, after a fit of force constants to given forces (42 atoms, 125 three-phonon q-points): 12 min on 16 vCPUs (AMD EPYC).", "Together these used 15 vCPU-hours."]}}